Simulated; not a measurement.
{"formula": "K2MoBr4Cl2", "space_group": "C2/m", "property": "magnetic ground state among collinear orders", "method": {"name": "r²SCAN+U+rVV10 (U = 2.7 eV on Mo)", "program": "dft", "known_error": "On oxides and halides with a U in our tests, it told rightly whether a magnet has a net moment or is an antiferromagnet in 158 of 184, missed measured ordered moments by 0.3 μB on average, and gave an order to 10 of 11 that really have none. Its competing phases and elements may have used any of our builds. Put on one zero, their energies agreed within 0.13 meV per atom in nine of ten, but about one magnetic run in fifty ended in another state."}, "notes": ["The moments are spins alone, and a site's is that within a sphere whose radius is about 0.4 of its atom's shortest bond. That holds only a third to three quarters of a 4d or 5d ion's spin."], "caution": "Some of these results are doubtful; see the notes after them.", "values": {"magnetic_order": "antiferromagnetic", "kind_of_order_is_decided_in_this_method": true, "net_moment_μB_per_formula_unit": 0.0, "site_moments_μB": {"Mo": [1.46, -1.46]}, "list_of_orders": [{"order": "the ground state's order (spins opposed in half of the Mo–Mo pairs at 7.03 Å and half at 7.10 Å)", "energy_meV_per_magnetic_atom": -1.4}, {"order": "parallel spins", "energy_meV_per_magnetic_atom": 0}, {"order": "spins opposed in none of the Mo–Mo pairs at 7.03 Å and all at 7.10 Å", "energy_meV_per_magnetic_atom": 0.5}, {"order": "spins opposed in all of the Mo–Mo pairs at 7.03 Å and none at 7.10 Å", "energy_meV_per_magnetic_atom": 0.9}]}, "structure": {"cell": {"a": 12.006, "b": 7.332, "c": 7.512, "beta": 127.92}, "sites": [["K", "4i", 0.2484, 0, 0.7237], ["Mo", "2a", 0, 0, 0], ["Br", "8j", 0.032, 0.2456, 0.7915], ["Cl", "4i", 0.2466, 0, 0.2967]], "relaxed_in": "r²SCAN+U+rVV10 (U = 2.7 eV on Mo)", "starting_structure": "a calculated one from the Alexandria database"}, "ground_state": {"method": "r²SCAN+U+rVV10", "program": "dft", "energy_above_hull_meV_per_atom": 15}, "notes_on_the_results": {"notes": ["By their coarse meshes of k-points, the list's energies can be several meV off.", "Spins are opposed in half of the Mo–Mo pairs at 7.03 Å and in half at 7.10 Å. The spins form alternating (1 1 −1) layers, 5.2 Å apart. With its spins parallel, the net moment is 2.00 μB per formula unit, which counts the spin outside the spheres too.", "This is the lowest state found from six collinear starts. The list's distances and energies, per Mo, are from rougher runs with fewer k-points, on the structure relaxed from parallel spins. With the full k-points, and relaxed only where that promised a gain, this state lies 1.4 meV per Mo below parallel spins. Relaxing this order promised next to no gain, so its structure is the one to which the parallel start relaxed. The list leaves out further states, from +2.5 up.", "The electrons with a U may settle in several states, and this is the lowest that a search found in this cell.", "The gap in r²SCAN+U+rVV10 may be too narrow, but a U on Mo or W can also open a gap in a crystal that is really a metal."]}}